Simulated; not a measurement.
{"formula": "Sr2CaBN3", "space_group": "P4/mmm", "property": "dielectric response", "method": {"name": "r²SCAN perturbation theory, at 0 K", "program": "dft", "known_error": "In our tests against measurements, in r²SCAN, electronic permittivities of main-group and closed-shell compounds were typically 4% too high (65 crystals)."}, "notes": ["In our tests on crystals that have gaps under 1.5 eV and no Pb or Bi, the electronic permittivity was up to 40% off.", "The indices and the reflectance, at normal incidence, hold well below the gap and above the vibrations, and the polarisability is by Clausius and Mossotti's relation. A single permittivity is a mean over directions, and the single index and the reflectance follow from the mean electronic permittivity. The principal indices are listed lowest first, and the birefringence is their spread.", "Tensors have x along a and y in the plane of a and b, and a Born tensor is that of the atom at its site's listed position, with a row for each direction of the field. An element's sites are numbered in the structure's order.", "The listed frequencies are harmonic, at Γ and transverse, with each degenerate set given once. Stability away from Γ wasn't calculated.", "The remaining notes are on the crystal's structure and ground state.", "The gap in r²SCAN is typically 20 to 30% too narrow, by our tests."], "caution": "Some of these results are doubtful; see the notes after them.", "values": {"static_permittivity": null, "electronic_permittivity": 5.04, "ionic_permittivity": null, "refractive_index": 2.25, "principal_refractive_indices": [2.085, 2.085, 2.535], "birefringence": 0.45, "reflectance_below_the_gap": 0.147, "electronic_polarisability_Å3_per_formula_unit": 15.9, "static_permittivity_tensor": null, "electronic_permittivity_tensor": [[4.35, 0, 0], [0, 4.35, 0], [0, 0, 6.43]], "born_charges_e": [{"site": "Sr", "mean": 2.34, "tensor": [[2.24, 0, 0], [0, 2.24, 0], [0, 0, 2.55]]}, {"site": "Ca", "mean": 2.36, "tensor": [[2.45, 0, 0], [0, 2.45, 0], [0, 0, 2.17]]}, {"site": "B", "mean": 0.89, "tensor": [[-0.29, 0, 0], [0, -0.29, 0], [0, 0, 3.25]]}, {"site": "N1", "mean": -3.39, "tensor": [[-3.08, 0, 0], [0, -3.08, 0], [0, 0, -4.03]]}, {"site": "N2", "mean": -2.27, "tensor": [[-1.78, 0, 0], [0, -1.78, 0], [0, 0, -3.24]]}], "infrared_active_frequencies_cm-1": [56, 105, 150, 236, 258, 507, 611, 1712], "permittivity_that_each_adds": null, "other_optical_frequencies_cm-1": [73, 212, 261, 1024], "highest_polar_longitudinal_frequency_cm-1": 1753}, "structure": {"cell": {"a": 3.716, "c": 8.379}, "sites": [["Sr", "2g", 0, 0, 0.2849], ["Ca", "1c", 0.5, 0.5, 0], ["B", "1d", 0.5, 0.5, 0.5], ["N", "1a", 0, 0, 0], ["N", "2h", 0.5, 0.5, 0.3392]], "relaxed_in": "r²SCAN", "starting_structure": "a calculated one, made by putting other elements into a structure from the Materials Project or the Crystallography Open Database and relaxing it with the learned potential PET-OMat"}, "ground_state": {"method": "r²SCAN", "program": "dft", "energy_above_hull_meV_per_atom": 18, "magnetic_order": "none"}, "notes_on_the_results": {"notes": ["The least direct gap is only 1.25 eV in r²SCAN, whose gaps are usually too narrow, so the electronic permittivity and the figures that grow with it may be too large. In our tests r²SCAN's ε∞ was 7% above measurement in GaAs, but 29% in Cu₂O, whose band edge has d states.", "The static permittivity is too unsure to count as a result. It rests on a polar vibration so soft, at 56 cm⁻¹, that a small error in the forces would change it by more than a fifth. As calculated, the static permittivity would be 124 in the plane of a and b and 23.6 along c, with a mean of 90.8. The polar vibrations' mean frequency, weighted by what each adds and taken over inverse squares, is only roughly 58 cm⁻¹.", "The lowest optical vibration's kinetic energy is 87% N and 12% Ca, and the highest one's 72% B and 28% N.", "The structure's symmetry forbids piezoelectricity."]}, "run_times": {"this_property": ["r²SCAN DFPT Γ-point phonons, permittivity and Born charges with their ground state (7 atoms, 196 k-points, further k-points of its own for the field's response): 16 s on 16 vCPUs (AMD EPYC).", "r²SCAN DFPT Γ-point phonons with their ground state (7 atoms, 768 k-points): 27 s on 16 vCPUs (AMD EPYC).", "Together these used 11 vCPU-minutes."]}}